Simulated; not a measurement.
{"formula": "C14H16N2O2", "space_group": "C2/c", "property": "electric field gradients and quadrupole couplings", "method": {"name": "r²SCAN+rVV10", "program": "dft", "known_error": "In our tests on 74 crystals, 83 quadrupole couplings of various elements lay typically 10% from the measured ones, and within 25% four times in five, though small ones can be far off."}, "notes": ["The gradients are for atoms at rest. Vzz is the tensor's principal value of largest size. A coupling is the size of eQVzz/h, for the isotope's tabulated quadrupole moment Q (Stone, IAEA, INDC(NDS)-0833, 2021). A site's number counts its element's sites in the structure's order.", "Our tests had no ²H, and no ¹⁴N in a molecule. Where water or a CH₃, NH₃ or NH₄ group turns, a measured coupling is an average, and can be far smaller.", "The remaining notes are on the crystal's structure and ground state.", "In a crystal of molecules, the gap in r²SCAN+rVV10 was typically 35 to 45% narrower than by G₀W₀ in our tests."], "caution": "Some of these results are doubtful; see the notes after them.", "structure": {"cell": {"a": 25.75, "b": 5.796, "c": 8.132, "beta": 104.22}, "sites": [["C", "8f", 0.0296, 0.0294, 0.2868], ["C", "8f", 0.0965, 0.1916, 0.9759], ["C", "8f", 0.1076, 0.3822, 0.0863], ["C", "8f", 0.1373, 0.0481, 0.9525], ["C", "8f", 0.1607, 0.4268, 0.1703], ["C", "8f", 0.1901, 0.0957, 0.0379], ["C", "8f", 0.2017, 0.2844, 0.1458], ["H", "8f", 0.0301, 0.4371, 0.0876], ["H", "8f", 0.0415, 0.1891, 0.3587], ["H", "8f", 0.0509, 0.0172, 0.186], ["H", "8f", 0.0733, 0.3833, 0.7111], ["H", "8f", 0.1289, 0.0995, 0.3686], ["H", "8f", 0.1694, 0.4269, 0.7563], ["H", "8f", 0.2218, -0.0153, 0.0175], ["H", "8f", 0.2428, 0.3218, 0.2116], ["O", "8f", 0.0431, 0.1642, 0.8978], ["N", "8f", 0.0653, 0.4779, 0.6035]], "relaxed_in": "r²SCAN+rVV10", "starting_structure": "a measured one from the Crystallography Open Database"}, "values": {"sites": {"C1": {"Vzz_1e21_V_per_m2": 4.39, "asymmetry": 0.15}, "C2": {"Vzz_1e21_V_per_m2": -3.03, "asymmetry": 0.85}, "C3": {"Vzz_1e21_V_per_m2": -2.44, "asymmetry": 0.47}, "C4": {"Vzz_1e21_V_per_m2": 2.24, "asymmetry": 0.32}, "C5": {"Vzz_1e21_V_per_m2": 1.99, "asymmetry": 0.36}, "C6": {"Vzz_1e21_V_per_m2": 2.35, "asymmetry": 0.18}, "C7": {"Vzz_1e21_V_per_m2": 2.7, "asymmetry": 0.12}, "H1": {"Vzz_1e21_V_per_m2": 3.68, "asymmetry": 0.13, "isotope": "2H", "quadrupole_coupling_size_MHz": 0.255, "highest_NQR_line_MHz": 0.199}, "H2": {"Vzz_1e21_V_per_m2": 2.5, "asymmetry": 0.08, "isotope": "2H", "quadrupole_coupling_size_MHz": 0.173, "highest_NQR_line_MHz": 0.133}, "H3": {"Vzz_1e21_V_per_m2": 2.63, "asymmetry": 0.08, "isotope": "2H", "quadrupole_coupling_size_MHz": 0.181, "highest_NQR_line_MHz": 0.14}, "H4": {"Vzz_1e21_V_per_m2": 3.71, "asymmetry": 0.14, "isotope": "2H", "quadrupole_coupling_size_MHz": 0.256, "highest_NQR_line_MHz": 0.201}, "H5": {"Vzz_1e21_V_per_m2": 2.88, "asymmetry": 0.09, "isotope": "2H", "quadrupole_coupling_size_MHz": 0.199, "highest_NQR_line_MHz": 0.154}, "H6": {"Vzz_1e21_V_per_m2": 2.82, "asymmetry": 0.09, "isotope": "2H", "quadrupole_coupling_size_MHz": 0.195, "highest_NQR_line_MHz": 0.151}, "H7": {"Vzz_1e21_V_per_m2": 2.91, "asymmetry": 0.07, "isotope": "2H", "quadrupole_coupling_size_MHz": 0.201, "highest_NQR_line_MHz": 0.154}, "H8": {"Vzz_1e21_V_per_m2": 2.88, "asymmetry": 0.07, "isotope": "2H", "quadrupole_coupling_size_MHz": 0.199, "highest_NQR_line_MHz": 0.153}, "O": {"Vzz_1e21_V_per_m2": 17.0, "asymmetry": 0.78, "isotope": "17O", "quadrupole_coupling_size_MHz": 10.5, "highest_NQR_line_MHz": 2.89}, "N": {"Vzz_1e21_V_per_m2": -8.68, "asymmetry": 0.22, "Vzz_axis": "at 73° to the line to its nearest atom, an H", "isotope": "14N", "quadrupole_coupling_size_MHz": 4.29, "highest_NQR_line_MHz": 3.45}}}, "ground_state": {"method": "r²SCAN+rVV10", "program": "dft", "energy_above_hull_meV_per_atom": 183, "magnetic_order": "none"}, "notes_on_the_results": {"notes": ["By Löwdin's projections, N's p orbital along the axis of Vzz holds 1.73 electrons, and the two across it 1.26 each on average. These counts move charge from anions to cations, so they compare only between sites with like neighbours, and to about 0.03 electron. In our tests such counts followed large changes of a gradient, but not always those of about 10%.", "Where the asymmetry is near 1, Vzz's sign and axis say little.", "The remaining notes are on the crystal's structure and ground state.", "Its volume ends 5% smaller than in the measured structure from which it began. The calculation leaves out thermal and zero-point expansion."]}, "run_times": {"this_property": ["r²SCAN+rVV10 single point with electric field gradients (68 atoms, 80 k-points): 21 s on 16 vCPUs (Intel Xeon).", "r²SCAN+rVV10 single point (68 atoms, 80 k-points): 21 s on 16 vCPUs (AMD EPYC).", "Together these used 11 vCPU-minutes."]}}